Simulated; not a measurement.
{"material": "amorphous SiO₂/largely crystalline HfO₂ with an oxide layer of 50% Tb and 50% Ti", "family": "dipole layers between amorphous silica and largely crystalline hafnia", "design": {"dopant": "Tb", "codopant": "Ti", "share": 50}, "added_cations_1e14_per_cm2": {"Tb": 3.63, "Ti": 3.63}, "method": "Learned potentials made this structure. NEP89 quenched the two films, and PET-MAD relaxed them, and then, with every mass set to 25 u, melted the middle of the stack at 5000 K, held it at 3200 K for 4.5 ps, cooled it to 1400 K in 9 ps and then to 100 K, and relaxed it. r²SCAN in our DFT code at 500 eV (PAW, Γ point, dipole correction) then relaxed it for up to 12 steps, towards 0.12 eV/Å. Atoms tagged 0 stayed where the potentials put them, and those tagged 2 moved as one body. The undoped stacks' and crystalline oxides' values were calculated beforehand in our DFT code, with the same PAW files. A threshold shift is the vacuum step of a blank, which is the same stack with a layer of HfO₂, less this stack's. The learned potential is poor for open 4f shells, so it melted Y in place of Tb, and only the DFT relaxation tells the two apart. There Tb is trivalent, with its 4f electrons held in the core, so their levels are left out of the gap.", "check_against_measurements": "This method missed its check: for six elements, differences between mean shifts were 0.32 V off, where 0.25 was allowed and predicting no change gives 0.44. That supports a large change's direction, and not its size. The other quantities are unchecked. No measured shift was compared for Tb. Measured with Ti alone, in other stacks: about +0.25 V for 1 nm of its oxide (Maeng et al., Applied Physics Letters 96, 082905, 2010).", "limits": "There is no silicon channel, gate metal or fixed charge, and the layer was put at the interface by hand. The potentials have no explicit long-range electrostatics. PET-MAD's energies favour large dipoles more than r²SCAN's do, so it probably exaggerates differences between layers. The slab's free faces can set its gap. The melt's height is fixed by an assumed volume for each oxide, which the added thickness mostly repeats.", "note": "This is one small glass. Its step scatters from glass to glass by 0.6 to 1.2 V, depending on the layer, so only the mean of many is a prediction. A state's shares are as our DFT code divides it among the atoms, and another division would give other shares.", "caution": "Some of these results are doubtful; see the notes after them.", "zero_of_the_shifts": "The blank only adds HfO₂ to HfO₂, which should shift nothing, yet its vacuum step lies 0.26 ± 0.05 V from that of the stack with no layer, for an unknown cause. So the zero of these shifts is unsure by about that much, and those from the blank were mostly more negative than the measured ones. This layer's mean shift is negative from the blank and positive from the stack with no layer, so the calculation doesn't show which way it moves a threshold.", "threshold_shift_of_all_cells_V": {"mean": -0.234, "standard_error": 0.068, "cells": 128, "mean_from_the_stack_with_no_layer": 0.031}, "r2SCAN": {"vacuum_step_hafnia_less_silica_eV": -0.557, "slab_gap_eV": 3.287, "highest_filled_state_shares": {"Si": 0.0, "O": 0.94, "Hf": 0.05, "Tb": 0.01, "Ti": 0.0}, "lowest_empty_state_shares": {"Si": 0.0, "O": 0.18, "Hf": 0.03, "Tb": 0.01, "Ti": 0.78}, "threshold_shift_V": -1.07, "largest_force_left_eV_per_angstrom": 0.111, "dopants": {"Tb": {"effective_coordination_number": 5.96, "oxygen_bond_angstrom": 2.287, "share_of_its_oxygens_on_Si": 0.2, "share_of_its_oxygens_on_Hf": 0.7}, "Ti": {"effective_coordination_number": 3.97, "oxygen_bond_angstrom": 1.829, "share_of_its_oxygens_on_Si": 0.31, "share_of_its_oxygens_on_Hf": 0.56}}, "Si_O_Si_bridges": 41, "oxygens_on_one_Si": 13, "O_O_bonds": 0}, "structure_from_the_learned_potentials": {"cell_angstrom": [10.5, 10.5, 29.0], "elements": "Si Si O O Si O O Si O Si Si Si O O O O Si Si O O O O Si O O O O O Si O Si O O O O O Si O Si O Si O O O O O O O O O Si O Si Si Si Si O Si O O O O O Si Si O O O O O O Si O O O O O O Hf O O O O O Hf O O Hf O Hf O O Hf O O O Hf Hf O Hf Hf O O Hf O O O O Hf Hf O Hf Hf Hf O O O O Hf O O O O O O O Hf O Hf Hf O O Hf O O O O Hf Hf Hf O Hf O O Tb O O O Ti O O Tb Ti O Tb O O O Ti O O Tb O O O Ti", "tags": "1001111011100101110100101010010110101001110001111110100011100001001110101122122121122222211111211212222112122221212111122211111121222121212111221111111111111111111111", "positions_angstrom": [[0.432, 4.218, 10.603], [10.06, 7.42, 6.251], [2.42, 7.739, 7.39], [3.668, 7.91, 9.636], [1.994, 2.549, 15.882], [0.421, 3.502, 9.193], [6.786, 5.59, 10.29], [6.4, 3.985, 6.798], [3.715, 9.125, 11.98], [3.892, 3.975, 14.12], [8.142, 0.282, 12.258], [7.18, 6.887, 5.945], [9.618, 8.591, 7.303], [5.066, 10.251, 10.17], [2.889, 2.609, 8.314], [0.651, 9.6, 9.99], [3.313, 4.938, 11.254], [7.587, 4.345, 9.615], [6.654, 5.325, 5.855], [1.794, 5.065, 10.813], [2.307, 5.9, 5.594], [6.117, 7.909, 5.214], [6.857, 6.545, 11.614], [0.992, 3.598, 6.788], [4.151, 4.324, 9.978], [8.722, 7.001, 5.385], [0.318, 7.621, 11.801], [6.251, 1.048, 8.362], [8.091, 9.01, 7.668], [6.397, 6.082, 13.121], [3.432, 8.661, 8.24], [2.58, 0.705, 10.516], [3.289, 2.649, 14.862], [0.709, 1.144, 8.235], [8.164, 3.268, 10.516], [4.889, 4.062, 7.367], [9.808, 6.348, 11.928], [2.571, 5.163, 8.068], [4.986, 8.916, 5.839], [0.904, 10.071, 12.635], [1.639, 0.177, 9.264], [8.213, 3.589, 14.409], [0.806, 8.001, 5.347], [0.138, 6.085, 7.012], [6.625, 2.439, 6.216], [7.042, 10.226, 13.364], [7.282, 0.799, 10.973], [9.985, 5.304, 13.147], [3.418, 4.041, 12.587], [9.828, 5.431, 10.554], [4.236, 7.852, 11.12], [2.778, 10.134, 8.232], [0.132, 9.219, 11.501], [1.266, 2.675, 8.123], [3.678, 4.028, 8.434], [6.469, 0.862, 6.737], [5.874, 7.838, 11.379], [3.928, 0.175, 11.3], [9.079, 1.392, 13.003], [7.447, 4.266, 7.997], [7.717, 10.283, 6.681], [4.834, 8.659, 7.446], [3.55, 8.438, 5.153], [6.572, 0.14, 9.681], [1.484, 5.181, 6.842], [7.299, 7.582, 7.431], [3.817, 6.412, 11.714], [7.593, 9.464, 9.15], [9.075, 9.602, 11.678], [5.354, 0.035, 5.812], [4.463, 1.163, 12.401], [2.321, 7.546, 5.775], [5.044, 9.795, 17.822], [7.839, 2.444, 18.196], [3.607, 4.298, 23.796], [6.052, 7.792, 23.844], [7.69, 0.728, 20.126], [6.372, 6.04, 22.032], [7.489, 0.792, 22.312], [2.516, 6.005, 18.282], [3.651, 6.037, 21.836], [0.251, 2.512, 18.299], [2.502, 7.776, 20.171], [8.906, 9.54, 21.835], [7.489, 4.291, 22.318], [8.86, 7.793, 23.793], [3.606, 0.793, 23.787], [2.24, 7.789, 22.314], [6.047, 0.788, 23.837], [1.083, 4.415, 18.488], [5.086, 0.756, 19.984], [1.768, 3.979, 16.572], [9.058, 9.485, 19.731], [7.739, 6.13, 18.242], [8.853, 0.794, 23.788], [7.839, 9.676, 17.978], [1.197, 7.777, 18.536], [10.154, 6.04, 23.421], [10.28, 7.808, 19.998], [2.24, 4.292, 22.318], [4.905, 9.538, 23.415], [6.371, 2.542, 22.03], [1.126, 9.541, 22.034], [9.9, 3.199, 13.459], [2.486, 4.058, 19.978], [6.051, 4.287, 23.847], [0.04, 9.501, 18.142], [8.899, 2.546, 21.836], [4.903, 6.039, 23.423], [2.237, 0.792, 22.316], [3.65, 2.548, 21.837], [9.027, 6.105, 19.723], [7.492, 7.79, 22.317], [4.049, 2.571, 19.789], [1.121, 6.04, 22.026], [10.204, 0.737, 20.022], [0.347, 3.122, 11.757], [7.768, 7.886, 20.191], [9.135, 2.558, 19.735], [8.858, 4.298, 23.793], [3.653, 9.538, 21.831], [1.12, 2.541, 22.026], [2.521, 0.948, 20.058], [2.551, 9.53, 18.282], [5.037, 4.34, 19.953], [10.206, 4.344, 19.955], [1.137, 0.683, 18.583], [4.651, 7.699, 15.98], [10.152, 9.54, 23.423], [3.96, 6.046, 19.729], [0.802, 7.788, 23.843], [0.796, 0.792, 23.845], [4.902, 2.541, 23.422], [5.019, 7.782, 19.626], [0.8, 4.288, 23.844], [7.762, 4.266, 20.186], [3.609, 7.791, 23.786], [4.006, 9.531, 19.715], [10.151, 2.541, 23.42], [3.438, 9.405, 16.349], [5.125, 2.453, 18.07], [6.46, 0.898, 18.382], [6.376, 9.539, 22.024], [8.899, 6.042, 21.835], [5.818, 8.387, 14.066], [5.47, 3.553, 14.118], [7.257, 8.415, 15.666], [4.871, 5.893, 17.803], [6.88, 4.756, 14.448], [0.735, 2.186, 14.782], [6.882, 0.825, 16.145], [6.377, 7.701, 17.751], [8.052, 9.966, 16.114], [4.636, 10.007, 14.85], [6.555, 4.284, 18.211], [0.009, 6.115, 18.142], [9.631, 10.146, 15.231], [1.909, 10.025, 15.16], [3.509, 6.289, 16.525], [2.286, 1.37, 16.946], [2.244, 7.673, 16.522], [5.601, 1.282, 14.215], [8.344, 7.052, 11.869], [6.657, 5.271, 16.035], [3.642, 5.326, 14.947], [0.571, 0.195, 14.31]]}, "structure_after_r2SCAN": {"cell_angstrom": [10.5, 10.5, 29.0], "elements": "Si Si O O Si O O Si O Si Si Si O O O O Si Si O O O O Si O O O O O Si O Si O O O O O Si O Si O Si O O O O O O O O O Si O Si Si Si Si O Si O O O O O Si Si O O O O O O Si O O O O O O Hf O O O O O Hf O O Hf O Hf O O Hf O O O Hf Hf O Hf Hf O O Hf O O O O Hf Hf O Hf Hf Hf O O O O Hf O O O O O O O Hf O Hf Hf O O Hf O O O O Hf Hf Hf O Hf O O Tb O O O Ti O O Tb Ti O Tb O O O Ti O O Tb O O O Ti", "tags": "1001111011100101110100101010010110101001110001111110100011100001001110101122122121122222211111211212222112122221212111122211111121222121212111221111111111111111111111", "positions_angstrom": [[0.42, 4.345, 10.534], [10.06, 7.42, 6.251], [2.42, 7.739, 7.39], [3.582, 7.921, 9.634], [1.704, 2.837, 15.742], [0.409, 3.494, 9.198], [6.693, 5.658, 10.178], [6.4, 3.985, 6.798], [3.679, 9.217, 11.963], [3.663, 4.132, 13.992], [8.2, 0.266, 12.14], [7.18, 6.887, 5.945], [9.618, 8.591, 7.303], [5.038, 10.274, 10.134], [2.889, 2.609, 8.314], [0.715, 9.512, 9.972], [3.227, 5.052, 11.172], [7.544, 4.398, 9.619], [6.654, 5.325, 5.855], [1.745, 5.259, 10.632], [2.307, 5.9, 5.594], [6.117, 7.909, 5.214], [6.749, 6.647, 11.479], [0.992, 3.598, 6.788], [4.124, 4.377, 9.966], [8.722, 7.001, 5.385], [0.234, 7.554, 11.84], [6.251, 1.048, 8.362], [8.091, 9.01, 7.668], [6.323, 6.171, 12.97], [3.432, 8.661, 8.24], [2.54, 0.75, 10.488], [3.006, 2.871, 14.756], [0.709, 1.144, 8.235], [8.06, 3.353, 10.598], [4.889, 4.062, 7.367], [9.601, 6.387, 11.86], [2.571, 5.163, 8.068], [4.986, 8.916, 5.839], [0.92, 9.984, 12.615], [1.627, 0.159, 9.254], [7.761, 3.181, 13.953], [0.806, 8.001, 5.347], [0.138, 6.085, 7.012], [6.625, 2.439, 6.216], [7.098, 10.305, 13.258], [7.315, 0.834, 10.895], [9.452, 5.338, 13.101], [3.169, 4.123, 12.465], [9.744, 5.485, 10.479], [4.161, 7.93, 11.106], [2.778, 10.134, 8.232], [0.148, 9.153, 11.48], [1.266, 2.675, 8.123], [3.678, 4.028, 8.434], [6.469, 0.862, 6.737], [5.794, 7.948, 11.26], [3.908, 0.256, 11.255], [9.265, 1.314, 12.799], [7.447, 4.266, 7.997], [7.717, 10.283, 6.681], [4.834, 8.659, 7.446], [3.55, 8.438, 5.153], [6.555, 0.132, 9.665], [1.484, 5.181, 6.842], [7.299, 7.582, 7.431], [3.774, 6.487, 11.705], [7.562, 9.446, 9.138], [9.095, 9.577, 11.54], [5.354, 0.035, 5.812], [4.489, 1.3, 12.262], [2.321, 7.546, 5.775], [4.801, 10.009, 17.616], [7.57, 2.64, 17.947], [3.266, 4.514, 23.538], [5.712, 8.009, 23.586], [7.386, 0.959, 19.896], [6.031, 6.257, 21.774], [7.148, 1.009, 22.054], [2.249, 6.232, 17.998], [3.31, 6.254, 21.578], [-0.095, 2.749, 18.066], [2.166, 8.002, 19.9], [8.565, 9.756, 21.577], [7.149, 4.508, 22.06], [8.519, 8.009, 23.535], [3.265, 1.01, 23.529], [1.9, 8.006, 22.056], [5.707, 1.004, 23.579], [0.776, 4.648, 18.221], [4.773, 0.98, 19.754], [1.353, 4.31, 16.263], [8.802, 9.715, 19.514], [7.506, 6.318, 17.964], [8.513, 1.011, 23.53], [7.58, 9.866, 17.834], [0.92, 8.024, 18.246], [9.813, 6.256, 23.163], [9.989, 8.046, 19.728], [1.9, 4.508, 22.06], [4.565, 9.755, 23.158], [6.03, 2.759, 21.772], [0.785, 9.757, 21.776], [9.653, 3.238, 13.312], [2.172, 4.296, 19.708], [5.71, 4.504, 23.59], [-0.253, 9.749, 17.865], [8.559, 2.762, 21.578], [4.562, 6.255, 23.166], [1.897, 1.009, 22.058], [3.31, 2.765, 21.579], [8.754, 6.328, 19.467], [7.151, 8.006, 22.059], [3.725, 2.766, 19.511], [0.781, 6.256, 21.769], [9.918, 0.965, 19.793], [0.347, 3.365, 11.783], [7.439, 8.099, 19.9], [8.837, 2.792, 19.493], [8.517, 4.514, 23.536], [3.313, 9.754, 21.573], [0.78, 2.757, 21.768], [2.204, 1.135, 19.843], [2.28, 9.792, 18.009], [4.711, 4.53, 19.697], [9.911, 4.586, 19.703], [0.842, 0.927, 18.347], [4.478, 7.903, 15.747], [9.812, 9.756, 23.165], [3.648, 6.237, 19.482], [0.462, 8.005, 23.586], [0.456, 1.009, 23.587], [4.562, 2.757, 23.164], [4.673, 7.999, 19.434], [0.46, 4.505, 23.586], [7.456, 4.483, 19.929], [3.269, 8.008, 23.528], [3.678, 9.769, 19.491], [9.811, 2.758, 23.162], [3.331, 9.633, 16.126], [4.863, 2.636, 17.822], [6.204, 1.105, 18.162], [6.036, 9.756, 21.766], [8.559, 6.259, 21.577], [5.71, 8.557, 13.949], [5.231, 3.733, 13.941], [7.123, 8.557, 15.572], [4.643, 6.122, 17.558], [6.809, 4.733, 14.154], [0.448, 2.36, 14.693], [6.806, 0.937, 15.974], [6.162, 7.958, 17.708], [7.966, 10.073, 15.996], [4.593, 10.254, 14.681], [6.273, 4.475, 17.974], [-0.256, 6.363, 17.892], [9.551, 10.175, 15.06], [1.806, 10.514, 15.127], [3.28, 6.533, 16.293], [2.078, 1.866, 16.972], [2.052, 7.947, 16.259], [5.737, 1.511, 14.024], [8.227, 7.194, 11.636], [6.681, 5.143, 15.766], [3.43, 5.526, 14.751], [0.417, 0.362, 14.147]]}, "notes_on_the_results": {"known_limit": "Where our DFT code holds a lanthanide's 4f shell in the core, it uses pslibrary's PAW files with an added f projector. That projector was set by agreement with VASP, so a repeat in VASP isn't wholly independent. "}, "run_times": ["melt and quench of 2 cells with the learned potential PET-MAD, 64 runs (166 atoms): 2,041 to 7,983 s each on 4 vCPUs (AMD EPYC, Intel Xeon).", "r²SCAN relaxation in our DFT code, 128 runs (166 atoms): 125 to 1,268 s each on 16 vCPUs (AMD EPYC, Intel Xeon).", "HSE06 single point in our DFT code, 4 runs (166 atoms): 578 to 921 s each on 16 vCPUs (AMD EPYC, Intel Xeon)."]}